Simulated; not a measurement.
{"formula": "Fe(BF4)F", "space_group": "C2/c", "property": "refractive index and optical absorption", "method": {"name": "r²SCAN+U by independent particles, moved to HSE06's gap, without excitons, local fields, phonons or spin–orbit coupling", "program": "dft", "known_error": "We have no test on magnets, and in our tests on 54 other crystals with direct gaps over 1.2 eV, it missed the refractive index measured below the gap by 3% on average."}, "notes": ["In a magnet one shift for all transitions is crude, and those within an ion's own shell, which colour many such crystals, are missing.", "The onsets share the error of HSE06's gap. In our tests on 44 magnetic insulators of 3d metals, HSE06 missed the measured gap, mostly an edge of absorption, by 0.7 eV on average, and was usually too wide.", "Coordinates of k are in the reciprocal axes of the conventional cell.", "The remaining notes are on the crystal's structure and ground state.", "In our tests on five chlorides and bromides, the gap in r²SCAN with a U was up to 1.5 eV too narrow. We have tested no fluoride, whose gap may be several eV too narrow.", "r²SCAN+U can choose the wrong magnetic order, or give one to a crystal that really has none."], "caution": "The crystal's structure or ground state is in some doubt; see the notes after the results.", "values": {"refractive_index_at_long_wavelengths": 1.39, "electronic_permittivity": 1.92, "refractive_index_at_589_nm": 1.39, "refractive_index_at_589_nm_by_polarisation": {"perpendicular to the bc plane": 1.38, "along b": 1.38, "along c": 1.41}, "birefringence_at_long_wavelengths": 0.032, "birefringence_at_589_nm": 0.035, "abbe_number": 89, "onset_of_direct_absorption_at_1_per_μm_eV": 6.44, "onset_above_band_gap_eV": 1.72, "onset_of_direct_absorption_at_10_per_μm_eV": 7.66, "direct_absorption_at_589_nm_per_μm": 0, "efficiency_of_an_ideal_solar_cell_0.5_μm_thick_by_direct_absorption_percent": 0.0}, "structure": {"cell": {"a": 6.954, "b": 8.123, "c": 7.227, "beta": 116.09}, "sites": [["Fe", "4a", 0, 0, 0], ["B", "4e", 0, 0.3404, 0.25], ["F", "4e", 0, 0.9189, 0.25], ["F", "8f", 0.0868, 0.2407, 0.147], ["F", "8f", 0.1614, 0.4396, 0.3931]], "relaxed_in": "r²SCAN+U (U = 2.5 eV on Fe)", "starting_structure": "a calculated one from the Alexandria database"}, "ground_state": {"method": "r²SCAN+U", "program": "dft", "energy_above_hull_meV_per_atom": 5, "magnetic_order": "antiferromagnetic"}, "notes_on_the_results": {"notes": ["Every transition is moved up by 0.77 eV, which makes the least direct gap 4.73 eV, as in HSE06. That is also its band gap, to within 0.02 eV.", "The transition across r²SCAN+U's least direct gap, at the zone-boundary point k = (0.5, 0.5, −0.5), is forbidden or nearly so: its Kane energy 2|p|²/m is under 0.01 eV. No transition at that point up to 3.0 eV higher has a mean Kane energy of 1 eV.", "Direct absorption that is under 1 per μm, but can still matter in a thick piece, begins at the least direct gap of 4.73 eV.", "Some polarisation reaches 1 per μm at 6.43 eV, and each has done so by 6.83 eV. But they don't all reach it at once until 7.65 eV.", "Up to 12 eV, the mean ε₂, smoothed, has 6 peaks, of which the lowest in energy and the most prominent are 0.23 at 6.6 eV, 0.49 at 7.7 eV, 0.50 at 8.8 eV and 1.0 at 10.7 eV.", "The remaining notes are on the crystal's structure and ground state.", "The crystal lies 5 meV per atom above another structure of this formula, one from our own calculations in space group P4/n."]}, "run_times": {"this_property": ["HSE06 single point with band energies (14 atoms, 30 k-points, bands at 6 k-points, spin-polarised): 40 s on 16 vCPUs (Intel Xeon).", "r²SCAN+U single point with independent-particle optics, 2 runs (14 atoms, 243 k-points, spin-polarised): 51 s (1 k-point for the optics, 34 empty bands) and 9.5 min (51 empty bands) on 16 vCPUs (AMD EPYC).", "Together these used 2.9 vCPU-hours."]}}